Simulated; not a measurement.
{"formula": "Sc8Te", "space_group": "I4/mmm", "property": "orbital make-up of the electronic states", "method": {"name": "r²SCAN, with Löwdin's projections of the states", "program": "our DFT code", "known_error": "In our tests on 61 crystals, our DFT code and VASP agreed within 0.05 eV on a centre and 1 point on a share nine times in ten, but another choice of orbitals often changes a share by 10 to 60% of itself, and typically moves a centre by 0.1 eV, or by 0.3 for an early metal's d and 0.7 for a metal's p."}, "notes": ["Our DFT code projects the states on free atoms' orbitals, made orthogonal by Löwdin's method, and our own script averages over energy, so counts and shares are approximate.", "A shell's centre is the mean energy of the middle 80% of its filled states, over all its element's atoms, and its marks are the means around their 10% and 90% points. Its count includes its share of the bonds, so a formally empty shell has one too.", "Energies are from the Fermi level, and states are counted down to −17 eV. A shell may have gaps between its marks, so its centre is a mean and needn't be a level. Weight in a distant band can pull a mark far out, and the centre too.", "Densities of states are of both spins, and are converged to about 5%, except beside narrow peaks and in dips. Those at the Fermi level are averaged over about 0.1 eV, so beside a steep edge they take in its tail.", "The rest of the states lies in shells that aren't named, such as most elements' outer s, or in no orbital, as between the atoms. Most metals' empty p shells aren't projected on, so their neighbours' counts and shares take in part of that weight.", "The d shell of Sc is wide enough to take in part of the neighbours' states, so its weight in the filled states and at the Fermi level can be too high.", "These states are calculated without spin–orbit coupling, which would split Te 5p."], "caution": "The crystal's structure or ground state is in some doubt; see the notes after the results.", "values": {"filled_shells": {"Sc 3d": {"electrons_per_atom": 1.9, "centre_eV": -0.92, "lower_mark_eV": -2.8, "upper_mark_eV": -0.2}, "Te 5s": {"electrons_per_atom": 1.7, "centre_eV": -12.88, "lower_mark_eV": -13.0, "upper_mark_eV": -11.3}, "Te 5p": {"electrons_per_atom": 4.6, "centre_eV": -4.8, "lower_mark_eV": -5.7, "upper_mark_eV": -2.7}}, "states_at_the_fermi_level_per_eV_per_atom": 0.9, "mean_states_per_eV_per_atom_in_ranges_from_the_fermi_level": {"−1.5 to 0 eV": 1.04, "−0.3 to 0 eV": 1.38, "0 to 0.3 eV": 1.32, "0 to 1.5 eV": 1.4}, "shares_at_the_fermi_level_percent": {"Sc 3d": 88, "Te 5p": 1, "the rest": 11}, "states_at_the_fermi_level_per_eV_per_atom_of_its_element": {"Sc 3d": 0.88, "Te 5s": 0.008, "Te 5p": 0.077}}, "structure": {"cell": {"a": 10.008, "c": 4.321}, "sites": [["Sc", "8h", 0.3355, 0.3355, 0], ["Sc", "8i", 0.3375, 0, 0], ["Te", "2a", 0, 0, 0]], "relaxed_in": "r²SCAN", "starting_structure": "a calculated one from the Alexandria database"}, "ground_state": {"method": "r²SCAN", "program": "our DFT code", "energy_above_hull_meV_per_atom": 135, "magnetic_order": "ferrimagnetic", "kind_of_order_is_decided_in_this_method": false}, "notes_on_the_results": {"notes": ["Within 1.5 eV of the Fermi level the density of states, per eV and atom and averaged over about 0.1 eV, is highest (1.74) at −0.25 eV. Within 1.5 eV of the Fermi level it is lowest (0.69) at −1.45 eV.", "The remaining notes are on the crystal's structure and ground state.", "Started from a learned potential's guess instead, DFT relaxes the crystal into another form, with space group I4/mmm and 24.36 Å³ per atom, which is 11 meV per atom lower.", "Another structure of this formula, one built by analogy with a form of Lu₈Te, in space group P-62m, lies 122 meV per atom below the crystal.", "The magnetic order is undecided, since the lowest states are too close to rank with confidence. DFT often gives a metal weak moments that the real one lacks, so this one's may not be real."]}, "run_times": {"this_property": ["Our DFT code, r²SCAN single point with density of states (9 atoms, 9×9×9 k-mesh, 17×17×17 k-mesh for the density of states, spin-polarised): 81 s on 16 vCPUs (AMD EPYC)."]}}